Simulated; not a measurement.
{"material": "amorphous Sn₇₉Ga₁₃In₈ oxide", "nominal_atomic_percent": {"Ga": 4.49, "In": 2.76, "O": 65.46, "Sn": 27.29}, "how_its_cells_were_made": "The learned potential PET-MAD-S 1.6 cooled 6 melts of about 100 atoms (starting temperature 3300 to 3700 K) at 73 to 81 K/ps, with its pressure corrected to DFT's, to 45% of their starting temperature, and then to 300 K in a few ps. VASP, in r²SCAN+rVV10 without spin, then relaxed each glass's atoms and volume at 0 K. Springs kept the hot anions from pairing. So fast a quench leaves more disorder than a real glass has, and the composition may really crystallise or unmix.", "cell": "Number 3 of 6. One cell's values scatter about the glass's.", "atoms_in_the_cell": {"Ga": 5, "In": 3, "O": 66, "Sn": 27}, "structure": {"method": "A learned potential's quench, last relaxed in r²SCAN+rVV10 by our DFT code.", "cubic_cell_side_angstrom": 10.944, "positions_angstrom": {"Ga": [[8.75, 5.44, 9.54], [5.17, 1.76, 0.01], [9.9, 0.35, 0.0], [1.24, 8.97, 1.13], [9.0, 8.09, 10.6]], "In": [[9.4, 6.28, 2.34], [2.23, 0.93, 1.59], [0.7, 0.44, 7.27]], "O": [[9.34, 0.81, 6.73], [5.9, 7.08, 6.77], [4.56, 7.5, 2.21], [10.49, 7.59, 0.87], [7.68, 5.35, 5.69], [10.0, 7.04, 9.27], [0.51, 10.62, 0.67], [8.78, 9.84, 0.35], [7.98, 6.51, 10.91], [0.08, 10.91, 5.0], [1.6, 7.28, 8.72], [6.45, 3.11, 0.13], [6.71, 2.88, 3.27], [0.32, 2.22, 8.39], [7.84, 8.73, 9.08], [9.47, 4.19, 2.24], [5.22, 3.23, 6.61], [1.63, 8.7, 2.93], [7.19, 0.85, 1.81], [10.59, 9.6, 8.04], [3.93, 4.35, 1.87], [4.38, 1.43, 1.62], [1.51, 2.38, 0.15], [3.69, 8.89, 4.69], [6.31, 7.79, 4.26], [8.31, 9.47, 6.06], [6.98, 5.07, 8.87], [1.16, 5.26, 1.42], [2.89, 6.37, 3.64], [4.09, 2.93, 9.88], [7.46, 2.71, 7.6], [2.98, 9.95, 0.95], [0.58, 5.74, 6.79], [1.75, 1.6, 5.75], [3.0, 6.52, 6.21], [1.77, 4.02, 4.8], [4.86, 6.12, 0.07], [0.77, 8.02, 5.48], [1.92, 4.84, 9.68], [5.02, 5.18, 5.0], [10.08, 3.21, 5.93], [9.65, 2.03, 0.75], [4.32, 0.89, 6.63], [7.93, 7.76, 2.16], [2.16, 7.42, 0.4], [6.21, 8.9, 0.5], [2.83, 0.07, 3.53], [10.21, 4.75, 10.62], [4.35, 2.56, 4.11], [2.57, 3.66, 7.47], [10.37, 5.84, 4.25], [6.75, 5.37, 2.37], [6.72, 10.78, 7.89], [5.65, 10.1, 2.94], [6.86, 0.79, 4.96], [9.44, 4.52, 8.07], [9.25, 7.1, 6.68], [0.95, 2.35, 2.64], [8.9, 9.87, 3.31], [4.51, 8.9, 8.52], [2.15, 9.92, 6.78], [2.3, 0.76, 8.83], [5.05, 0.32, 9.84], [9.16, 0.77, 9.28], [9.41, 1.81, 3.77], [4.54, 5.33, 8.34]], "Sn": [[2.13, 2.76, 9.25], [3.08, 6.1, 1.63], [7.5, 9.76, 1.97], [6.1, 5.01, 6.97], [0.16, 3.51, 1.13], [5.32, 4.3, 3.25], [5.57, 1.14, 3.26], [3.79, 9.33, 2.66], [6.05, 9.57, 9.56], [8.94, 0.11, 4.81], [0.37, 2.42, 4.52], [5.39, 4.5, 10.02], [2.61, 5.67, 7.96], [9.38, 2.5, 7.93], [8.31, 2.52, 2.17], [6.31, 6.92, 1.23], [1.72, 9.7, 4.74], [9.63, 5.14, 6.12], [7.55, 7.62, 5.75], [0.66, 6.29, 10.49], [8.66, 10.21, 7.95], [1.4, 6.07, 4.88], [3.32, 2.84, 5.8], [0.12, 7.75, 7.42], [4.54, 7.14, 5.04], [3.63, 10.56, 8.0], [6.23, 1.45, 6.75]]}}, "density": {"method": "The volume that VASP's r²SCAN+rVV10 gave after the learned potential's quench.", "known_error": "It was 4% from the measured density (root mean square) in 45 oxide glasses and dense films.", "g_per_cm3": 6.28}, "thermal_conductivity": {"method": "Calculated by the harmonic theory of Allen and Feldman, in r²SCAN+rVV10 without spin, by our plane-wave PAW DFT code. That relaxed the cell's atoms again at its volume, to 0.003 eV/Å, and found its force constants by perturbation theory, at 500 eV and Γ. They were interpolated to 4×4×4 wavevectors, with the long-ranged forces of the Born charges. A mode's diffusivity sums its couplings to the others by the heat flux, and we gave that sum's delta function a Gaussian's standard deviation of 1.1 meV, which is four spacings of the lower half of the modes. The modes have Bose–Einstein statistics, and the structure is frozen at every temperature. Anharmonicity, the long free paths of sound waves, any electrons' heat and a film's interfaces are left out.", "known_error": "It usually reads low, and it failed its check on films. For about 55 bulk oxide glasses at room temperature, it gave a median 0.8 of the measured value, and 0.65 to 1.1 for eight in ten. About a quarter of those were measured as diffusivities, which we multiplied by our own heat capacities. For 19 oxide and nitride films the median was 0.8 too, but that range was 0.5 to 1.6, and it predicted the changes between one laboratory's films no better than assuming none. In–Zn and In–Ga–Zn oxides read 0.45 to 0.75, and no oxide of Hf or Zr could be checked. Other temperatures are nearly unchecked, and the cold values can be much lower still, as Si₃N₄'s was at 100 K.", "cautions": ["Some of these results are doubtful; see the notes after them."], "at_300_k_w_per_m_k": 0.786, "along_x_y_and_z_at_300_k_w_per_m_k": [0.827, 0.817, 0.714], "by_temperature_w_per_m_k": {"100 K": 0.421, "150 K": 0.564, "200 K": 0.664, "250 K": 0.735, "300 K": 0.786, "400 K": 0.849, "500 K": 0.884, "600 K": 0.905}, "notes_on_the_results": {"cautions": ["In this cell, some interpolated modes away from Γ are imaginary, and are left out."]}}, "dielectric_response": {"method": "Perturbation theory in r²SCAN+rVV10 by our DFT code, on a shifted 2×2×2 mesh, with the ions' part from the harmonic modes at Γ. One soft mode can dominate that part in a cell.", "known_error": "These weren't themselves checked against measurements. In 356 oxide cells both constants were a median 2% above those of a method in VASP, whose static constant erred by about 25% against measured oxides. That one was 1.6 to 1.8 times too high for five of nine films with much La or Zr, and only 0.4 to 0.6 of the four highest measured constants, those of Nb₂O₅, SrTa₂O₆, LaLuO₃ and a bismuth borate.", "electronic_dielectric_constant": 4.12, "static_dielectric_constant": 13.3, "mean_born_charges_e": {"Ga": 3.06, "In": 3.43, "O": -2.04, "Sn": 4.04}}, "run_times": ["r²SCAN+rVV10 relaxation, perturbation theory with a field and Allen–Feldman sums in our DFT code (101 atoms): 703 s on 16 vCPUs (AMD EPYC)."]}